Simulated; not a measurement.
{"film": "amorphous In–Ga–Zn oxide (In:Ga:Zn = 3:1:1)", "defect": "one added H", "method": "Plane-wave PAW DFT in VASP 6.6.1, with the potentials In_d, Ga_d_GW, Zn, O and H, at 450 eV, in a periodic amorphous cell of about 72 metal atoms, made self-consistent at the one k-point (¼, ¼, ¼). Each run begins with a rough one in PBEsol, which in a charged cell gives a BRMIX warning, as it starts from neutral atoms. Every run is a single point at a structure that r²SCAN relaxed in our DFT code, in a cell that a learned potential had quenched. A defect's structure is a minimum from a search about one site. It needn't be the lowest there, nor its charge the stable one. The cell has one defect for about 100 O, and a uniform background cancels any charge. Its O are matched to the perfect film's by the least movement, which also names any vacant site, and a distance from the defect is from the nearest of that site and its H. r²SCAN and LAK are meta-GGAs, and HSE06 is a screened hybrid. A shift is a core electron's binding energy, as XPS sees it, less its element's mean in the perfect cell. An initial-state shift has no hole, and is that of the depth of r²SCAN's 1s level, for the metals too. A shift with the hole comes from the cost in total energy of taking an electron from one atom's O 1s, In 3d, Ga 2p or Zn 2p shell and out of the cell, while the valence electrons relax, without spin, and the atoms and the other core electrons are held. That cost less the 1s level's depth is set against its mean over eight O, or two atoms of that metal, drawn at random from the perfect cell, and the difference is added to the initial-state shift. A defect's cell is aligned with the perfect one on the levels of the half of the atoms that lie furthest from the defect. The atoms described are any hydroxyl's O, the nearest metal to any H on metal and, where electrons are trapped, the nearby metal or pair of metals whose spheres gain most s electrons in r²SCAN. Beside an H, those must also match the metals that hold the electrons in our DFT code. If that leaves no O or no metal, the most changed one is added, which is that within 4 Å whose 1s level the defect moves most, up or down. In, Ga and Zn count as bonded to O within 2.65, 2.35 and 2.5 Å, and to H within 2.45, 2.2 and 2.25, and H to O within 1.3.", "film's_making": "The film is modelled by 8 cubic, periodic and stoichiometric cells of 168 atoms, with no surface and no hydrogen of their own. A learned potential cooled each from a melt, at 10 K/ps from 1,900 to 700 K, at no pressure. r²SCAN relaxed the cells to zero pressure, though a cube keeps a shear stress of about 1 GPa, and aged them: it put a vacancy (neutral, and +2) or a proton at each O, or a hydride beside each metal atom, relaxed, undid that and relaxed again, and kept any form that was over 0.04 eV lower with no O–O or metal–metal bond. A wider search can still find lower ones. A sputtered or ALD film isn't made so, and its structure may differ.", "known_errors": "An initial-state shift can have the wrong sign beside a defect: in our first 450 or so defects, r²SCAN's hole added 0.4 to 1.0 eV at a hydroxyl, and took 0.3 to 1.0 eV from a metal with trapped electrons, 0.2 ± 0.1 from a hydride's metal and 0.1 ± 0.2 from an O beside a vacancy. Beside a charged defect that was alone, with no free carriers, the shifts would be roughly 0.2 eV higher for each positive charge and lower for each negative one, which can be 100% of them, and that isn't added. The few drawn atoms leave the zero of the shifts with a hole unsure by about 0.04 eV, or 8% of a shift of 0.5 eV. In five defects' cells, a cutoff of 600 eV or four k-points moved r²SCAN's shifts by at most 0.01 eV, or 2% of their mean size. Between gases, such shifts were within about 5% of those of PySCF with all electrons, though each metal had only two or three gases. No larger cell was tried, and no second code has repeated a film.", "lab_check": "Against hydroxyls' measured O 1s shifts in eight crystalline hydroxides and oxyhydroxides, r²SCAN's were 14% (0.16 eV) off on average, mostly too small, which passes our bar of 25%. LAK's and HSE06's were 12% off. In amorphous InGaZnO₄, ZnGa₂O₄ and ZnAl₂O₄, seven separations of O 1s from a metal's line, less the same in that metal's own oxide, were 92% (0.23 eV) off in r²SCAN, which misses that bar, though the sources themselves scatter by 0.1 to 0.3 eV. The shifts of metal–metal bonds in GaSe and InSe had the right sign and were 33% too small, but are too few for a test. No shift at a vacancy or a hydride was checked.", "series": "XPS shifts: added H atoms in amorphous In–Ga–Zn oxide (In:Ga:Zn = 3:1:1)", "cell": {"name": "cell 7, site 151", "atoms_with_no_defect": "In42 Ga14 Zn14 O98", "side_Å": 12.91, "film's_density_g/cm³": 6.27}, "charge": "−1", "hydrogen_is": "H on metal", "atoms_within_4_Å_of_the_defect_or_described_below,_by_their_numbers_in_this_cell,_xyz_in_Å": "H 168: 0.00 0.00 0.00; In 7: -0.86 0.82 1.39; In 35: -0.43 1.31 -1.82; O 146: -2.20 1.27 -0.42; O 80: 0.91 2.34 -0.57; O 117: -0.03 -2.58 -0.13; In 8: 1.42 -1.78 -1.42; O 130: 0.61 -0.25 -2.65; O 151: 1.46 1.23 2.18; O 145: 2.83 -0.36 -0.63; O 150: -0.61 -0.66 2.81; In 5: 2.60 1.44 0.42; O 105: -2.42 -1.59 0.80; Ga 50: -1.78 -2.58 -0.62; In 11: 1.39 -0.82 3.06; Ga 44: -3.55 0.06 0.31; Ga 43: -1.67 -2.17 2.45; O 154: -1.15 2.38 2.71; O 98: -3.17 0.64 2.03; O 76: -2.16 -2.13 -2.38; O 108: -2.09 0.34 -3.28; Zn 64: -0.85 -1.36 -3.59", "about_this_form": ["This form came from a search for H on metal, which usually isn't the lowest at this charge: in r²SCAN a hydroxyl beside a metal–metal bond is often lower."], "atoms": [{"line": "O 1s of atom 80", "is": "the most changed O within 4 Å", "neighbours_(and_how_many_O_each_metal_has)": "Zn at 1.95 Å (4 O), In at 2.11 Å (5 O), In at 2.15 Å (5 O)", "from_the_defect_Å": 2.57, "in_the_perfect_film": "Zn at 2.16 Å (4 O), In at 2.20 Å (6 O), In at 2.26 Å (5 O), In at 2.27 Å (6 O)", "moved_from_there_Å": 0.46, "initial-state_shift_in_r²SCAN_eV": -0.5, "of_which_the_change_from_the_perfect_film_eV": -0.78, "shift_with_the_hole_eV": {"r²SCAN": -0.68, "LAK": -0.67, "HSE06": -0.72}}, {"line": "In 3d of atom 7", "is": "the nearest metal to an H on metal", "neighbours": "O at 2.06, 2.07, 2.29, 2.40 and 2.49 Å; H at 1.83 Å; nearest metal Ga at 2.99 Å", "from_the_defect_Å": 1.83, "in_the_perfect_film": "O at 2.03, 2.05, 2.17, 2.27, 2.37 and 2.64 Å; nearest metal Ga at 3.18 Å", "moved_from_there_Å": 0.37, "initial-state_shift_in_r²SCAN_eV": -0.04, "of_which_the_change_from_the_perfect_film_eV": -0.19, "shift_with_the_hole_eV": {"r²SCAN": -0.16, "LAK": -0.16, "HSE06": -0.2}}], "other_atoms_within_4_Å": {"columns": "the atom (and its neighbours), its distance from the defect in Å, its initial-state shift in r²SCAN, and the change in that from the perfect film, in eV", "rows": ["In 35 (5 O and 1 H, was 6 O) 2.29 0.29 -0.10", "O 146 (In3Ga) 2.57 0.39 -0.30", "O 117 (In2Ga) 2.59 -0.14 -0.06", "In 8 (6 O) 2.68 -0.32 0.11", "O 130 (In3Zn) 2.73 0.41 -0.12", "O 151 (In4) 2.90 -0.08 -0.11", "O 145 (In4) 2.92 0.24 -0.04", "O 150 (In2Ga) 2.95 -0.49 -0.22", "In 5 (5 O) 3.00 -0.10 -0.17", "O 105 (Ga3) 3.00 0.07 0.04", "Ga 50 (4 O) 3.20 0.21 0.02", "In 11 (5 O) 3.46 -0.45 -0.01", "Ga 44 (5 O) 3.56 0.19 0.05", "Ga 43 (5 O) 3.67 -0.21 0.01", "O 154 (In3) 3.78 -0.23 -0.04", "O 98 (In2GaZn) 3.82 -0.49 0.22", "O 76 (InGa2Zn) 3.86 0.17 -0.05", "O 108 (In2GaZn) 3.91 -0.09 -0.01", "Zn 64 (5 O) 3.93 0.17 -0.12"]}, "initial-state_shifts_in_r²SCAN_of_the_cell's_98_O": {"mean_change_from_the_perfect_film_of_the_12_within_4_Å_eV": -0.12, "greatest_eV": {"here": 0.66, "at_the_same_sites_in_the_perfect_film": 0.7}, "number_over_+0.8_eV": {"here": 0, "at_the_same_sites_in_the_perfect_film": 0}}, "rough_addition_to_the_shifts_beside_the_defect_if_it_were_alone,_with_no_background_or_free_carriers,_as_a_point_charge_in_the_film's_calculated_static_permittivity_eV": -0.19, "mean_seconds_for_one_hole_on_16_vCPUs,_with_the_last_two_starting_from_r²SCAN's_orbitals": {"the start in PBEsol": 268, "r²SCAN": 481, "LAK": 678, "HSE06": 2940}, "run_times": ["r²SCAN ground state, with core levels and field gradients, in VASP, 2 runs (168 to 169 atoms): 625 to 666 s each on 16 vCPUs (AMD EPYC, Intel Xeon).", "single points with a core hole in r²SCAN, then LAK, then HSE06, in VASP, 2 runs (169 atoms): 3,978 to 4,762 s each on 16 vCPUs (AMD EPYC).", "LAK ground state, with core levels and field gradients, in VASP (169 atoms): 837 s on 16 vCPUs (AMD EPYC).", "HSE06 ground state, with core levels and field gradients, in VASP (169 atoms): 3,689 s on 16 vCPUs (AMD EPYC)."]}